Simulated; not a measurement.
{"formula": "MgAgZn2", "space_group": "P4mm", "property": "Bader charges", "method": {"name": "r²SCAN, with Bader's analysis of the density", "program": "our DFT code", "known_error": "In our tests on over 100 crystals, our DFT code's and VASP's mean charges of an element differed by 0.01 e in the median, and by about 0.3 e at most, in perchlorates, where our DFT code's match a calculation with all the electrons."}, "notes": ["Sites are numbered by element in the order of the structure's list, and are given only where an element's atoms differ by 0.05 e or more.", "A Bader charge is not an oxidation state: in a salt it's usually smaller, and in an alloy it also counts how the atoms share the space.", "Our own script averages the atoms' charges, and gives any maximum of the density on a bond between two like atoms of a non-metal or metalloid to those atoms.", "Electrons between the atoms, as in an electride, count as an atom's unless the density has a maximum there."], "values": {"mean_charges_e": {"Mg": 1.56, "Ag": -0.93, "Zn": -0.31}, "charges_of_unlike_sites_e": {"Zn1": 0.08, "Zn2": -0.7}, "mean_basin_volumes_Å3": {"Mg": 6.2, "Ag": 23.5, "Zn": 17.5}}, "structure": {"cell": {"a": 3.157, "c": 6.486}, "sites": [["Mg", "1a", 0, 0, 0], ["Ag", "1b", 0.5, 0.5, 0.2737], ["Zn", "1a", 0, 0, 0.5152], ["Zn", "1b", 0.5, 0.5, 0.7297]], "relaxed_in": "r²SCAN", "starting_structure": "a calculated one from the Alexandria database"}, "ground_state": {"method": "r²SCAN", "program": "our DFT code", "energy_above_hull_meV_per_atom": 71, "magnetic_order": "none"}, "notes_on_the_results": {"notes": ["The remaining notes are on the crystal's structure and ground state.", "The crystal's relaxation began in space group Pmm2 with 4 atoms in the primitive cell, and ended within 0.03 Å of the higher symmetry of space group P4mm.", "Another structure of this formula, one from OQMD in space group Pmmn, lies 30 meV per atom below the crystal."]}, "run_times": {"this_property": ["Our DFT code, r²SCAN single point with Bader charges (4 atoms, 3,080 k-points): 47 s on 4 vCPUs (Intel Xeon)."]}}